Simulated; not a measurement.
{"formula": "Pd4Cu3Ga2", "space_group": "P-3m1", "property": "relaxed structure and formation energy", "method": {"name": "r²SCAN", "program": "dft", "known_error": "On alloys and other crystals with few anions or none in our tests, it missed measured formation enthalpies by 0.05 eV per atom and volumes by 1.5% on average. Its competing phases and elements may have used any of our builds. Put on one zero, their energies agreed within 0.13 meV per atom in nine of ten, but about one magnetic run in fifty ended in another state."}, "notes": ["A learned potential took the relaxation's first steps, and DFT finished it. No distortion of lower symmetry was looked for, except any that an order of spins or orbitals brings, so the crystal may be unstable against one.", "The hull is built from a list of measured and predicted phases of these elements, in the same method. Most of those were relaxed by a learned potential and then loosely by DFT, which in a few left the potential's cell as it was.", "In our tests the cohesive energies of 22 transition metals missed by 0.4 eV per atom on average, and a compound carries its elements' errors in proportion.", "The states at the Fermi level are averaged over about 0.1 eV.", "A label such as Pd1 counts that element's sites, in the structure's order.", "The formation energy is relative to fcc Pd (ferromagnetic in r²SCAN, unlike the real metal; the moments lower that metal by about 10 meV per Pd atom), fcc Cu and α-Ga.", "Our list of phases has no other structure of this formula, so none was compared."], "values": {"formation_energy_eV_per_atom": -0.415, "energy_above_hull_meV_per_atom": 25, "cohesive_energy_eV_per_atom": 4.17, "band_gap_eV": 0.0, "states_at_fermi_level_per_eV_per_atom": 0.19, "unenhanced_sommerfeld_coefficient_mJ_per_K2_per_mol_of_atoms": 0.46, "density_g_per_cm3": 10.34, "volume_Å3_per_atom": 13.49, "magnetic_order": "none", "dimensions_of_bonding": 3, "is_polar": false, "nearest_neighbours_Å": {"Cu–Ga": 2.49, "Pd–Ga": 2.56, "Pd–Cu": 2.57}, "neighbours": {"Pd1": "3 Ga at 2.56 Å, 7 Cu (1 at 2.57, 3 at 2.67 and 3 at 2.95 Å) and 4 Pd (1 at 2.78 and 3 at 2.96 Å)", "Pd2": "4 Cu (3 at 2.58 and 1 at 2.79 Å), 4 Ga (3 at 2.58 and 1 at 2.64 Å) and 6 Pd (3 at 2.96 and 3 at 3.00 Å)", "Cu1": "8 Pd (2 at 2.57 and 6 at 2.58 Å) and 6 Ga at 3.00 Å", "Cu2": "1 Ga at 2.49 Å, 3 Cu at 2.50 Å and 7 Pd (3 at 2.67, 1 at 2.79 and 3 at 2.95 Å)", "Ga": "7 Cu (1 at 2.49, 3 at 3.00 and 3 at 3.09 Å) and 7 Pd (3 at 2.56, 3 at 2.58 and 1 at 2.64 Å)"}, "lowest_mixture_of_other_formulas": [{"formula": "Pd2CuGa", "space_group": "I4/mmm", "share_of_atoms": 0.889, "formation_energy_eV_per_atom": -0.495, "structure_is_from": "OQMD"}, {"formula": "Cu", "share_of_atoms": 0.111}], "energy_above_that_mixture_meV_per_atom": 25}, "structure": {"cell": {"a": 4.207, "c": 7.92}, "sites": [["Pd", "2c", 0, 0, 0.3246], ["Pd", "2d", "1/3", "2/3", 0.1112], ["Cu", "1a", 0, 0, 0], ["Cu", "2d", "1/3", "2/3", 0.4631], ["Ga", "2d", "1/3", "2/3", 0.7774]], "relaxed_in": "r²SCAN", "before_relaxation": {"source": "a calculated one from the Alexandria database", "space_group": "P-3m1", "cell": {"a": 4.264, "c": 8.02}, "sites": [["Pd", "2c", 0, 0, 0.3244], ["Pd", "2d", "1/3", "2/3", 0.1129], ["Cu", "1a", 0, 0, 0], ["Cu", "2d", "1/3", "2/3", 0.4636], ["Ga", "2d", "1/3", "2/3", 0.7788]]}}, "notes_on_the_results": {"notes": ["The relaxed crystal is itself among the listed phases, one from Alexandria.", "No lower state came from starting with parallel spins."]}, "run_times": {"relaxation_and_ground_state": ["The learned potential PET-MAD, first guess at the structure, which DFT may not use (9 atoms): 11 s on 4 vCPUs (AMD EPYC).", "r²SCAN single point, 5 runs (9 atoms): from 8 s (375 k-points, light settings) to 19 s (972 k-points) on 4 vCPUs (AMD EPYC), summing to 66 s.", "r²SCAN relaxation, 2 runs (9 atoms): 10 s (375 k-points, 5 steps) and 11 s (972 k-points, 4 steps) on 16 vCPUs (AMD EPYC).", "r²SCAN single point with band energies (9 atoms, 450 k-points, bands at 202 k-points): 9 s on 16 vCPUs (AMD EPYC).", "Together these used 13 vCPU-minutes."]}}